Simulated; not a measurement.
{"formula": "CsFeAsF6", "space_group": "C2", "property": "band gap", "method": {"name": "HSE06, without phonons or spin–orbit coupling", "program": "dft", "known_error": "In our tests on 44 magnetic insulators of 3d metals, HSE06 missed the measured gap, mostly an edge of absorption, by 0.7 eV on average, and was usually too wide."}, "notes": ["The least direct gap is taken within one spin.", "Excitations within a partly filled d shell can absorb light far below this gap.", "Coordinates of k are in the reciprocal axes of the conventional cell.", "The remaining notes are on the crystal's structure and ground state.", "r²SCAN+U can choose the wrong magnetic order, or give one to a crystal that really has none."], "caution": "The crystal's structure or ground state is in some doubt; see the notes after the results.", "structure": {"cell": {"a": 6.129, "b": 8.924, "c": 6.25, "beta": 91.88}, "sites": [["Cs", "2a", 0, 0, 0], ["Fe", "2b", 0, 0.686, 0.5], ["As", "2b", 0, 0.3209, 0.5], ["F", "4c", 0.1101, 0.4714, 0.6657], ["F", "4c", 0.2305, 0.8376, 0.6632], ["F", "4c", 0.2074, 0.6978, 0.2777]], "relaxed_in": "r²SCAN+U (U = 2.5 eV on Fe)", "starting_structure": "a calculated one from the Alexandria database"}, "values": {"band_gap_eV": 4.07, "gap_type": "between opposite spins", "valence_top_at": "zone-boundary point k = (0, 0, 0.5)", "conduction_bottom_at": "zone-boundary point k = (0, 0, 0.5)", "least_direct_gap_eV": 4.11, "least_direct_gap_at": "zone-boundary point k = (0, 0, 0.5)", "sizes_of_the_largest_moments_within_atomic_spheres_μB": {"Fe": 3.36}}, "ground_state": {"method": "r²SCAN+U", "program": "dft", "energy_above_hull_meV_per_atom": 118, "band_gap_eV": 3.5, "magnetic_order": "ferromagnetic", "kind_of_order_is_decided_in_this_method": false}, "notes_on_the_results": {"notes": ["The valence top is in the minority spin, and the conduction bottom in the other.", "The remaining notes are on the crystal's structure and ground state.", "The magnetic order is undecided, since the lowest states are too close to rank with confidence."]}, "run_times": {"this_property": ["HSE06 single point with band energies (9 atoms, 45 k-points, bands at 5 k-points, spin-polarised): 33 s on 16 vCPUs (Intel Xeon)."]}}